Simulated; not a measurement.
{"formula": "Mn0.5Co0.5B", "space_group": "Pnma", "property": "random alloy", "of": {"alloy": "Mn1-xCoxB", "x": 0.5}, "method": {"name": "r²SCAN on a special quasirandom cell of 64 atoms, at 0 K and without the entropy of mixing", "program": "The DFT code, and icet 4.0 for the arrangement", "known_error": "We have no test on such alloys, and in our tests on eight alloys of two metals, the mixing energy missed the measured or fitted one by 17 meV per atom on average, and by 48 in Cu–Au."}, "notes": ["The cell's spins were started in the ferromagnetic order that was found for MnB. No other start was tried, so a lower state may exist, and a real alloy's spins may be disordered. The mixing energy is taken from each end member's own lowest state, which for CoB has no moments.", "In our tests on metals, r²SCAN made strong magnets' moments 14% too large on average, and gave moments to many that have no magnetic order, which can also shift a mixing energy.", "The distances are means over each shared site's 7 nearest atoms.", "r²SCAN puts the magnetic metals Cr, Fe and Co too low in energy beside many of their compounds, so one that has been made can seem unstable, most of all where that element is among its competing phases. In our tests, the formation energies of CoSb, Co₂P, Zr₂Co, HfCo₂, FeGe, FeSi and Cr₃Si lay about 0.1 to 0.2 eV per atom above measured ones, but those of Pt's alloys with Cr or Fe (CrPt₃, FePt, FePt₃ and Fe₃Pt) lay about as far below."], "structure": {"cell": {"a": 5.392, "b": 2.966, "c": 3.996}, "sites": [[{"Mn": 0.5, "Co": 0.5}, "4c", 0.1774, 0.25, 0.1214], ["B", "4c", 0.0336, 0.25, 0.619]], "relaxed_in": "r²SCAN", "starting_structure": "one between the relaxed MnB and CoB, both begun in the structure of MnB, which is a measured one from the Crystallography Open Database"}, "values": {"mixing_energy_meV_per_atom": 49.9, "interaction_parameter_eV_per_shared_site": 0.399, "formation_energy_eV_per_atom": -0.328, "net_spin_moment_μB_per_atom": 0.58, "mean_sizes_of_spin_moments_in_atomic_spheres_μB": {"Co": 0.46, "Mn": 2.06, "B": 0.06}, "density_g_per_cm3": 7.04, "volume_Å3_per_atom": 7.99, "volume_above_vegards_law_percent": 0.7, "mean_nearest_neighbour_distances_Å": {"Mn–B": 2.16, "Co–B": 2.13}}, "ground_state": {"method": "r²SCAN", "program": "dft", "energy_above_hull_meV_per_atom": 50}, "notes_on_the_results": {"notes": ["The mixing energy takes the end members on the cell's own k-points, and would be 49.9 meV per atom with them on their usual meshes. In our tests on small cells of metals, the k-points left errors of up to 4 meV per atom in the mixing energy.", "Of its spins, 2 of the 13 on Co ended against the net moment, and none had turned over.", "The structure is the supercell's average, in MnB's symmetry, and the atoms lie up to 0.08 Å from its sites. A learned potential took the relaxation's first steps, and DFT finished it.", "The formation energy is relative to ferromagnetic fcc Co (lower in r²SCAN than its usual form), antiferromagnetic δ-Mn (lower in r²SCAN than its usual form) and α-rhombohedral B.", "Another structure of this formula, one from OQMD in space group Pmn2_1, lies 7 meV per atom below the crystal. That structure has a formation energy of −0.335 eV per atom and 8.0 Å³ per atom, and is listed with 8 atoms in its primitive cell. On its own mesh of k-points, that structure's gap is zero in r²SCAN."]}, "run_times": {"this_property": ["r²SCAN single point, 12 runs (8 atoms): from 6 s (120 k-points, spin-polarised) to 18 s (630 k-points, spin-polarised, light settings) on 4 vCPUs (AMD EPYC), summing to 2.4 min.", "r²SCAN single point, 14 runs (spin-polarised): from 6 s (16 atoms, 350 k-points, light settings) to 17 s (16 atoms, 630 k-points) on 16 vCPUs (AMD EPYC), summing to 2.1 min.", "r²SCAN relaxation, 4 runs (spin-polarised): from 8 s (8 atoms, 540 k-points, 6 steps) to 28 s (16 atoms, 324 k-points, 8 steps) on 16 vCPUs (AMD EPYC), summing to 66 s.", "r²SCAN single point with band energies (8 atoms, 1,296 k-points, bands at 510 k-points, spin-polarised): 13 s on 16 vCPUs (AMD EPYC).", "The learned potential PET-OMat, first guess at the structure, which DFT may not use (8 atoms): 9 s on 4 vCPUs (Intel Xeon).", "r²SCAN single point, 9 runs (8 atoms): from 9 s (756 k-points, light settings) to 57 s (1,680 k-points) on 4 vCPUs (Intel Xeon), summing to 3.1 min.", "r²SCAN single point, 5 runs (spin-polarised): from 7 s (8 atoms, 756 k-points, light settings) to 7.0 min (64 atoms, 210 k-points) on 16 vCPUs (AMD EPYC), summing to 7.7 min.", "r²SCAN relaxation, 2 runs: 10 s (8 atoms, 600 k-points, 12 steps) and 11 min (64 atoms, 5×5×5 k-mesh, spin-polarised, 5 steps) on 16 vCPUs.", "r²SCAN single point with band energies, 2 runs (8 atoms, 756 k-points): 7 s (bands at 550 k-points) and 17 s (bands at 1,797 k-points) on 16 vCPUs.", "r²SCAN single point with band energies (8 atoms, 756 k-points, bands at 14 k-points): 9 s on 4 vCPUs (Intel Xeon).", "The learned potential PET-OMat, relaxations of the shaken end members, with the choice of their supercell (64 atoms): 16 s on 4 vCPUs (Intel Xeon).", "icet and the learned potential PET-OMat, search for a special quasirandom structure, and its relaxation to start DFT from (64 atoms): 27 s on 4 vCPUs (Intel Xeon).", "Together these used 6.6 vCPU-hours.", "Its runs, timed or not, include those on its pure end members."]}}